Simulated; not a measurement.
{"series": "A molecule breaks one of a surface atom's bonds (the etchant: H₂O; the proton's relay: NH₃; the surface: Ge(111), with one H on each top Ge atom; the site: 1; the atom's end groups at first: (OH); the kind of bond: one to the solid; the earlier steps' gas: H₂O)", "what_changes": "the number of earlier steps on that atom", "about": "These values are gathered from the members' own records, and the series may have further members that aren't given here. A pair of members is compared in the methods that have both. The methods disagree on it if two put it in opposite orders, each by more than any stated margin, and it's otherwise too close to tell if one is within that margin. Signs are counted likewise. A percentage is null where the mean size is within the margin. Agreement between methods doesn't show that they're right.", "quantities": [{"quantity": "the barrier from the lowest earlier minimum on the surface to the saddle, in eV", "methods_and_checks": ["Plane-wave PAW DFT on slabs in VASP 6.6.1, with no zero-point terms. A learned potential proposed the structures, r²SCAN+rVV10 converged them, and any other method is a single point on those. Where 17 saddles from the same search were set against experiments, mostly for small molecules on silicon and metals, r²SCAN+rVV10's energy from the gas was off by 0.38 eV on average (70% of their mean size), and too low in 16. Against seven measured activation energies of eliminations from silanes, halodisilanes and germanes in the gas, r²SCAN+rVV10 with zero-point terms was off by 0.18 eV on average (8%), and missed our mark on the changes between like reactions (0.28 eV off, or about 100% of their mean size). On those molecules ωB97M-V (7%) and CCSD(T) (5%) met our marks. The highest step of one atom's removal didn't predict the measured activation energies of eight whole etches of Si and SiO₂, and missed our mark. Three of those, all by halogens or their atoms, had a stage for which no path to a stable product was found, and the other five were off by 0.8 eV on average (about 80%). These checks, and any counts of repeated searches, are from calculations in our DFT code, another code. The quickest 26 of 28 steps that were searched afresh in both codes had the same sort of outcome, though in one a search found only a part of the path. Their r²SCAN+rVV10 barriers and other energies differed by a mean 0.018 eV (under 2%), and by at most 0.05 eV but for two reaction energies (0.13 and 0.28 eV), whose searches probably found different products. The other 2 weren't compared. RPBE has no dispersion term, so can put a state that dispersion binds, as it does a large adsorbed molecule, far too high. The methods' agreement is therefore also counted without it. A value “on a cluster” is a hybrid's on the slab, corrected to the named method on a cluster that is cut from it, and so isn't independent of that hybrid's."], "members": [{"member": "0, (*Ge)₃Ge(OH), bond to *Ge (a back bond)", "r²SCAN+rVV10": 2.44, "HSE06-D3(BJ)": 2.68, "rev-vdW-DF2": 2.4, "RPBE": 2.99, "ωB97M-V on a cluster": 2.71}, {"member": "1, (*Ge)₂Ge(OH)₂, bond to *Ge (a back bond)", "note": "Only a later part of the step has a saddle."}, {"member": "2, (*Ge)Ge(OH)₃, bond to *Ge (a back bond)", "note": "Earlier steps left its group in a pit, and the value includes the relief of any strain there.", "r²SCAN+rVV10": 0.98, "HSE06-D3(BJ)": 1.06, "rev-vdW-DF2": 0.91, "RPBE": 1.14, "ωB97M-V on a cluster": 1.09}], "agreement": {"margin": 0.03, "all methods but RPBE and ωB97M-V on a cluster": {"on_each_member's_sign": {"agree": 2, "disagree": 0}, "on_each_pair's_order": {"agree": 1, "disagree": 0}}, "all methods": {"on_each_member's_sign": {"agree": 2, "disagree": 0}, "on_each_pair's_order": {"agree": 1, "disagree": 0}}, "HSE06-D3(BJ) against r²SCAN+rVV10": {"on_each_member's_sign": {"agree": 2, "disagree": 0}, "on_each_pair's_order": {"agree": 1, "disagree": 0}, "mean_difference": 0.16, "mean_absolute_difference_as_percent_of_the_mean_size": 9.4, "mean_absolute_difference_in_changes_between_members_as_percent_of_their_mean_size": 11.0}, "rev-vdW-DF2 against r²SCAN+rVV10": {"on_each_member's_sign": {"agree": 2, "disagree": 0}, "on_each_pair's_order": {"agree": 1, "disagree": 0}, "mean_difference": -0.055, "mean_absolute_difference_as_percent_of_the_mean_size": 3.2, "mean_absolute_difference_in_changes_between_members_as_percent_of_their_mean_size": 2.1}, "RPBE against r²SCAN+rVV10": {"on_each_member's_sign": {"agree": 2, "disagree": 0}, "on_each_pair's_order": {"agree": 1, "disagree": 0}, "mean_difference": 0.355, "mean_absolute_difference_as_percent_of_the_mean_size": 20.8, "mean_absolute_difference_in_changes_between_members_as_percent_of_their_mean_size": 26.7}, "ωB97M-V on a cluster against r²SCAN+rVV10": {"on_each_member's_sign": {"agree": 2, "disagree": 0}, "on_each_pair's_order": {"agree": 1, "disagree": 0}, "mean_difference": 0.19, "mean_absolute_difference_as_percent_of_the_mean_size": 11.1, "mean_absolute_difference_in_changes_between_members_as_percent_of_their_mean_size": 11.0}}}, {"quantity": "the largest rise on the whole way from the reactants to the products, any desorption included, in eV", "methods_and_checks": ["Plane-wave PAW DFT on slabs in VASP 6.6.1, with no zero-point terms. A learned potential proposed the structures, r²SCAN+rVV10 converged them, and any other method is a single point on those. Where 17 saddles from the same search were set against experiments, mostly for small molecules on silicon and metals, r²SCAN+rVV10's energy from the gas was off by 0.38 eV on average (70% of their mean size), and too low in 16. Against seven measured activation energies of eliminations from silanes, halodisilanes and germanes in the gas, r²SCAN+rVV10 with zero-point terms was off by 0.18 eV on average (8%), and missed our mark on the changes between like reactions (0.28 eV off, or about 100% of their mean size). On those molecules ωB97M-V (7%) and CCSD(T) (5%) met our marks. The highest step of one atom's removal didn't predict the measured activation energies of eight whole etches of Si and SiO₂, and missed our mark. Three of those, all by halogens or their atoms, had a stage for which no path to a stable product was found, and the other five were off by 0.8 eV on average (about 80%). These checks, and any counts of repeated searches, are from calculations in our DFT code, another code. The quickest 26 of 28 steps that were searched afresh in both codes had the same sort of outcome, though in one a search found only a part of the path. Their r²SCAN+rVV10 barriers and other energies differed by a mean 0.018 eV (under 2%), and by at most 0.05 eV but for two reaction energies (0.13 and 0.28 eV), whose searches probably found different products. The other 2 weren't compared. RPBE has no dispersion term, so can put a state that dispersion binds, as it does a large adsorbed molecule, far too high. The methods' agreement is therefore also counted without it. A value “on a cluster” is a hybrid's on the slab, corrected to the named method on a cluster that is cut from it, and so isn't independent of that hybrid's."], "members": [{"member": "0, (*Ge)₃Ge(OH), bond to *Ge (a back bond)", "r²SCAN+rVV10": 2.44, "HSE06-D3(BJ)": 2.68, "rev-vdW-DF2": 2.4, "RPBE": 2.99, "ωB97M-V on a cluster": 2.71}, {"member": "1, (*Ge)₂Ge(OH)₂, bond to *Ge (a back bond)", "note": "Only a later part of the step has a saddle."}, {"member": "2, (*Ge)Ge(OH)₃, bond to *Ge (a back bond)", "note": "Earlier steps left its group in a pit, and the value includes the relief of any strain there. It includes the relay's own desorption.", "r²SCAN+rVV10": 1.02, "HSE06-D3(BJ)": 1.06, "rev-vdW-DF2": 1.1, "RPBE": 1.14, "ωB97M-V on a cluster": 1.09}], "agreement": {"margin": 0.03, "all methods but RPBE and ωB97M-V on a cluster": {"on_each_member's_sign": {"agree": 2, "disagree": 0}, "on_each_pair's_order": {"agree": 1, "disagree": 0}}, "all methods": {"on_each_member's_sign": {"agree": 2, "disagree": 0}, "on_each_pair's_order": {"agree": 1, "disagree": 0}}, "HSE06-D3(BJ) against r²SCAN+rVV10": {"on_each_member's_sign": {"agree": 2, "disagree": 0}, "on_each_pair's_order": {"agree": 1, "disagree": 0}, "mean_difference": 0.14, "mean_absolute_difference_as_percent_of_the_mean_size": 8.1, "mean_absolute_difference_in_changes_between_members_as_percent_of_their_mean_size": 14.1}, "rev-vdW-DF2 against r²SCAN+rVV10": {"on_each_member's_sign": {"agree": 2, "disagree": 0}, "on_each_pair's_order": {"agree": 1, "disagree": 0}, "mean_difference": 0.02, "mean_absolute_difference_as_percent_of_the_mean_size": 3.5, "mean_absolute_difference_in_changes_between_members_as_percent_of_their_mean_size": 8.5}, "RPBE against r²SCAN+rVV10": {"on_each_member's_sign": {"agree": 2, "disagree": 0}, "on_each_pair's_order": {"agree": 1, "disagree": 0}, "mean_difference": 0.335, "mean_absolute_difference_as_percent_of_the_mean_size": 19.4, "mean_absolute_difference_in_changes_between_members_as_percent_of_their_mean_size": 30.3}, "ωB97M-V on a cluster against r²SCAN+rVV10": {"on_each_member's_sign": {"agree": 2, "disagree": 0}, "on_each_pair's_order": {"agree": 1, "disagree": 0}, "mean_difference": 0.17, "mean_absolute_difference_as_percent_of_the_mean_size": 9.8, "mean_absolute_difference_in_changes_between_members_as_percent_of_their_mean_size": 14.1}}}, {"quantity": "the saddle's energy from the gas, in eV", "methods_and_checks": ["Plane-wave PAW DFT on slabs in VASP 6.6.1, with no zero-point terms. A learned potential proposed the structures, r²SCAN+rVV10 converged them, and any other method is a single point on those. Where 17 saddles from the same search were set against experiments, mostly for small molecules on silicon and metals, r²SCAN+rVV10's energy from the gas was off by 0.38 eV on average (70% of their mean size), and too low in 16. Against seven measured activation energies of eliminations from silanes, halodisilanes and germanes in the gas, r²SCAN+rVV10 with zero-point terms was off by 0.18 eV on average (8%), and missed our mark on the changes between like reactions (0.28 eV off, or about 100% of their mean size). On those molecules ωB97M-V (7%) and CCSD(T) (5%) met our marks. The highest step of one atom's removal didn't predict the measured activation energies of eight whole etches of Si and SiO₂, and missed our mark. Three of those, all by halogens or their atoms, had a stage for which no path to a stable product was found, and the other five were off by 0.8 eV on average (about 80%). These checks, and any counts of repeated searches, are from calculations in our DFT code, another code. The quickest 26 of 28 steps that were searched afresh in both codes had the same sort of outcome, though in one a search found only a part of the path. Their r²SCAN+rVV10 barriers and other energies differed by a mean 0.018 eV (under 2%), and by at most 0.05 eV but for two reaction energies (0.13 and 0.28 eV), whose searches probably found different products. The other 2 weren't compared. RPBE has no dispersion term, so can put a state that dispersion binds, as it does a large adsorbed molecule, far too high. The methods' agreement is therefore also counted without it. A value “on a cluster” is a hybrid's on the slab, corrected to the named method on a cluster that is cut from it, and so isn't independent of that hybrid's."], "members": [{"member": "0, (*Ge)₃Ge(OH), bond to *Ge (a back bond)", "r²SCAN+rVV10": 1.52, "HSE06-D3(BJ)": 1.79, "rev-vdW-DF2": 1.53, "RPBE": 2.64, "ωB97M-V on a cluster": 1.89}, {"member": "1, (*Ge)₂Ge(OH)₂, bond to *Ge (a back bond)", "note": "Only a later part of the step has a saddle."}, {"member": "2, (*Ge)Ge(OH)₃, bond to *Ge (a back bond)", "note": "Earlier steps left its group in a pit, and the value includes the relief of any strain there.", "r²SCAN+rVV10": -0.03, "HSE06-D3(BJ)": 0.08, "rev-vdW-DF2": -0.05, "RPBE": 0.7, "ωB97M-V on a cluster": 0.2}], "agreement": {"margin": 0.03, "all methods but RPBE and ωB97M-V on a cluster": {"on_each_member's_sign": {"agree": 1, "disagree": 1}, "on_each_pair's_order": {"agree": 1, "disagree": 0}}, "all methods": {"on_each_member's_sign": {"agree": 1, "disagree": 1}, "on_each_pair's_order": {"agree": 1, "disagree": 0}}, "HSE06-D3(BJ) against r²SCAN+rVV10": {"on_each_member's_sign": {"agree": 1, "disagree": 0, "too_close_to_tell": 1}, "on_each_pair's_order": {"agree": 1, "disagree": 0}, "mean_difference": 0.19, "mean_absolute_difference_as_percent_of_the_mean_size": 24.5, "mean_absolute_difference_in_changes_between_members_as_percent_of_their_mean_size": 10.3}, "rev-vdW-DF2 against r²SCAN+rVV10": {"on_each_member's_sign": {"agree": 1, "disagree": 0, "too_close_to_tell": 1}, "on_each_pair's_order": {"agree": 1, "disagree": 0}, "mean_difference": -0.005, "mean_absolute_difference_as_percent_of_the_mean_size": 1.9, "mean_absolute_difference_in_changes_between_members_as_percent_of_their_mean_size": 1.9}, "RPBE against r²SCAN+rVV10": {"on_each_member's_sign": {"agree": 1, "disagree": 0, "too_close_to_tell": 1}, "on_each_pair's_order": {"agree": 1, "disagree": 0}, "mean_difference": 0.925, "mean_absolute_difference_as_percent_of_the_mean_size": 119.4, "mean_absolute_difference_in_changes_between_members_as_percent_of_their_mean_size": 25.2}, "ωB97M-V on a cluster against r²SCAN+rVV10": {"on_each_member's_sign": {"agree": 1, "disagree": 0, "too_close_to_tell": 1}, "on_each_pair's_order": {"agree": 1, "disagree": 0}, "mean_difference": 0.3, "mean_absolute_difference_as_percent_of_the_mean_size": 38.7, "mean_absolute_difference_in_changes_between_members_as_percent_of_their_mean_size": 9.0}}}, {"quantity": "the adsorption energy, in eV", "methods_and_checks": ["Plane-wave PAW DFT on slabs in VASP 6.6.1, with no zero-point terms. A learned potential proposed the structures, r²SCAN+rVV10 converged them, and any other method is a single point on those. Where 17 saddles from the same search were set against experiments, mostly for small molecules on silicon and metals, r²SCAN+rVV10's energy from the gas was off by 0.38 eV on average (70% of their mean size), and too low in 16. Against seven measured activation energies of eliminations from silanes, halodisilanes and germanes in the gas, r²SCAN+rVV10 with zero-point terms was off by 0.18 eV on average (8%), and missed our mark on the changes between like reactions (0.28 eV off, or about 100% of their mean size). On those molecules ωB97M-V (7%) and CCSD(T) (5%) met our marks. The highest step of one atom's removal didn't predict the measured activation energies of eight whole etches of Si and SiO₂, and missed our mark. Three of those, all by halogens or their atoms, had a stage for which no path to a stable product was found, and the other five were off by 0.8 eV on average (about 80%). These checks, and any counts of repeated searches, are from calculations in our DFT code, another code. The quickest 26 of 28 steps that were searched afresh in both codes had the same sort of outcome, though in one a search found only a part of the path. Their r²SCAN+rVV10 barriers and other energies differed by a mean 0.018 eV (under 2%), and by at most 0.05 eV but for two reaction energies (0.13 and 0.28 eV), whose searches probably found different products. The other 2 weren't compared. RPBE has no dispersion term, so can put a state that dispersion binds, as it does a large adsorbed molecule, far too high. The methods' agreement is therefore also counted without it. A value “on a cluster” is a hybrid's on the slab, corrected to the named method on a cluster that is cut from it, and so isn't independent of that hybrid's."], "members": [{"member": "0, (*Ge)₃Ge(OH), bond to *Ge (a back bond)", "r²SCAN+rVV10": -0.92, "HSE06-D3(BJ)": -0.89, "rev-vdW-DF2": -0.87, "RPBE": -0.35, "ωB97M-V on a cluster": -0.82}, {"member": "1, (*Ge)₂Ge(OH)₂, bond to *Ge (a back bond)", "note": "Its own record lists a doubt. Its path starts with one bond already parted, for which no saddle was located.", "r²SCAN+rVV10": -0.98, "HSE06-D3(BJ)": -0.96, "rev-vdW-DF2": -0.94, "RPBE": -0.36, "ωB97M-V on a cluster": -0.9}, {"member": "2, (*Ge)Ge(OH)₃, bond to *Ge (a back bond)", "note": "Earlier steps left its group in a pit, and the value includes the relief of any strain there.", "r²SCAN+rVV10": -1.01, "HSE06-D3(BJ)": -0.98, "rev-vdW-DF2": -0.97, "RPBE": -0.45, "ωB97M-V on a cluster": -0.89}], "agreement": {"margin": 0.03, "all methods but RPBE and ωB97M-V on a cluster": {"on_each_member's_sign": {"agree": 3, "disagree": 0}, "on_each_pair's_order": {"agree": 2, "disagree": 0, "too_close_to_tell": 1}}, "all methods": {"on_each_member's_sign": {"agree": 3, "disagree": 0}, "on_each_pair's_order": {"agree": 1, "disagree": 0, "too_close_to_tell": 2}}, "HSE06-D3(BJ) against r²SCAN+rVV10": {"on_each_member's_sign": {"agree": 3, "disagree": 0}, "on_each_pair's_order": {"agree": 2, "disagree": 0, "too_close_to_tell": 1}, "mean_difference": 0.0267, "mean_absolute_difference_as_percent_of_the_mean_size": 2.7, "mean_absolute_difference_in_changes_between_members_as_percent_of_their_mean_size": 11.1}, "rev-vdW-DF2 against r²SCAN+rVV10": {"on_each_member's_sign": {"agree": 3, "disagree": 0}, "on_each_pair's_order": {"agree": 2, "disagree": 0, "too_close_to_tell": 1}, "mean_difference": 0.0433, "mean_absolute_difference_as_percent_of_the_mean_size": 4.5, "mean_absolute_difference_in_changes_between_members_as_percent_of_their_mean_size": 11.1}, "RPBE against r²SCAN+rVV10": {"on_each_member's_sign": {"agree": 3, "disagree": 0}, "on_each_pair's_order": {"agree": 1, "disagree": 0, "too_close_to_tell": 2}, "mean_difference": 0.583, "mean_absolute_difference_as_percent_of_the_mean_size": 60.1, "mean_absolute_difference_in_changes_between_members_as_percent_of_their_mean_size": 66.7}, "ωB97M-V on a cluster against r²SCAN+rVV10": {"on_each_member's_sign": {"agree": 3, "disagree": 0}, "on_each_pair's_order": {"agree": 2, "disagree": 0, "too_close_to_tell": 1}, "mean_difference": 0.1, "mean_absolute_difference_as_percent_of_the_mean_size": 10.3, "mean_absolute_difference_in_changes_between_members_as_percent_of_their_mean_size": 44.4}}}, {"quantity": "the reaction energy, in eV", "methods_and_checks": ["Plane-wave PAW DFT on slabs in VASP 6.6.1, with no zero-point terms. A learned potential proposed the structures, r²SCAN+rVV10 converged them, and any other method is a single point on those. Where 17 saddles from the same search were set against experiments, mostly for small molecules on silicon and metals, r²SCAN+rVV10's energy from the gas was off by 0.38 eV on average (70% of their mean size), and too low in 16. Against seven measured activation energies of eliminations from silanes, halodisilanes and germanes in the gas, r²SCAN+rVV10 with zero-point terms was off by 0.18 eV on average (8%), and missed our mark on the changes between like reactions (0.28 eV off, or about 100% of their mean size). On those molecules ωB97M-V (7%) and CCSD(T) (5%) met our marks. The highest step of one atom's removal didn't predict the measured activation energies of eight whole etches of Si and SiO₂, and missed our mark. Three of those, all by halogens or their atoms, had a stage for which no path to a stable product was found, and the other five were off by 0.8 eV on average (about 80%). These checks, and any counts of repeated searches, are from calculations in our DFT code, another code. The quickest 26 of 28 steps that were searched afresh in both codes had the same sort of outcome, though in one a search found only a part of the path. Their r²SCAN+rVV10 barriers and other energies differed by a mean 0.018 eV (under 2%), and by at most 0.05 eV but for two reaction energies (0.13 and 0.28 eV), whose searches probably found different products. The other 2 weren't compared. RPBE has no dispersion term, so can put a state that dispersion binds, as it does a large adsorbed molecule, far too high. The methods' agreement is therefore also counted without it. A value “on a cluster” is a hybrid's on the slab, corrected to the named method on a cluster that is cut from it, and so isn't independent of that hybrid's."], "members": [{"member": "0, (*Ge)₃Ge(OH), bond to *Ge (a back bond)", "note": "It's to the lowest product found, which is at another bond or site than the path. The path's own is +0.67 eV in r²SCAN+rVV10.", "r²SCAN+rVV10": 0.6, "HSE06-D3(BJ)": 0.77, "rev-vdW-DF2": 0.68, "RPBE": 1.17}, {"member": "1, (*Ge)₂Ge(OH)₂, bond to *Ge (a back bond)", "note": "Its own record lists a doubt.", "r²SCAN+rVV10": 0.19, "HSE06-D3(BJ)": 0.31, "rev-vdW-DF2": 0.28, "RPBE": 0.63, "ωB97M-V on a cluster": 0.14}, {"member": "2, (*Ge)Ge(OH)₃, bond to *Ge (a back bond)", "note": "Earlier steps left its group in a pit, and the value includes the relief of any strain there.", "r²SCAN+rVV10": 0.01, "HSE06-D3(BJ)": 0.08, "rev-vdW-DF2": 0.13, "RPBE": -0.56, "ωB97M-V on a cluster": -0.07}], "agreement": {"margin": 0.03, "all methods but RPBE and ωB97M-V on a cluster": {"on_each_member's_sign": {"agree": 2, "disagree": 0, "too_close_to_tell": 1}, "on_each_pair's_order": {"agree": 3, "disagree": 0}}, "all methods": {"on_each_member's_sign": {"agree": 2, "disagree": 1}, "on_each_pair's_order": {"agree": 3, "disagree": 0}}, "HSE06-D3(BJ) against r²SCAN+rVV10": {"on_each_member's_sign": {"agree": 2, "disagree": 0, "too_close_to_tell": 1}, "on_each_pair's_order": {"agree": 3, "disagree": 0}, "mean_difference": 0.12, "mean_absolute_difference_as_percent_of_the_mean_size": 45.0, "mean_absolute_difference_in_changes_between_members_as_percent_of_their_mean_size": 16.9}, "rev-vdW-DF2 against r²SCAN+rVV10": {"on_each_member's_sign": {"agree": 2, "disagree": 0, "too_close_to_tell": 1}, "on_each_pair's_order": {"agree": 3, "disagree": 0}, "mean_difference": 0.0967, "mean_absolute_difference_as_percent_of_the_mean_size": 36.3, "mean_absolute_difference_in_changes_between_members_as_percent_of_their_mean_size": 6.8}, "RPBE against r²SCAN+rVV10": {"on_each_member's_sign": {"agree": 2, "disagree": 0, "too_close_to_tell": 1}, "on_each_pair's_order": {"agree": 3, "disagree": 0}, "mean_difference": 0.147, "mean_absolute_difference_as_percent_of_the_mean_size": 197.5, "mean_absolute_difference_in_changes_between_members_as_percent_of_their_mean_size": 193.2}, "ωB97M-V on a cluster against r²SCAN+rVV10": {"on_each_member's_sign": {"agree": 1, "disagree": 0, "too_close_to_tell": 1}, "on_each_pair's_order": {"agree": 1, "disagree": 0}, "mean_difference": -0.065, "mean_absolute_difference_as_percent_of_the_mean_size": 65.0, "mean_absolute_difference_in_changes_between_members_as_percent_of_their_mean_size": 16.7}}}]}